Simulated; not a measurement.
{"formula": "RaZn2P2", "space_group": "I4/mmm", "property": "electric field gradients and quadrupole couplings", "method": {"name": "r²SCAN", "program": "dft", "known_error": "In our tests on 74 crystals, 83 quadrupole couplings of various elements lay typically 10% from the measured ones, and within 25% four times in five, though small ones can be far off."}, "notes": ["The gradients are for atoms at rest. Vzz is the tensor's principal value of largest size. A coupling is the size of eQVzz/h, for the isotope's tabulated quadrupole moment Q (Stone, IAEA, INDC(NDS)-0833, 2021).", "We haven't compared a gradient at Ra with measurement, so the known error doesn't cover it.", "The values leave out spin–orbit coupling.", "The remaining notes are on the crystal's structure and ground state.", "Nearly all the compounds of Ra from which the hull is built are copies of like elements' compounds, so a missing competing phase is likelier than usual."], "caution": "The crystal's structure or ground state is in some doubt; see the notes after the results.", "structure": {"cell": {"a": 4.047, "c": 13.51}, "sites": [["Ra", "2a", 0, 0, 0], ["Zn", "4d", 0, 0.5, 0.25], ["P", "4e", 0, 0, 0.3553]], "relaxed_in": "r²SCAN", "starting_structure": "a guess, made by putting other elements into another crystal's structure, with its cell estimated from like compounds, by learned potentials and a fit to DFT's volumes"}, "values": {"sites": {"Ra": {"Vzz_1e21_V_per_m2": -8.23, "asymmetry": 0.0}, "Zn": {"Vzz_1e21_V_per_m2": -0.21, "asymmetry": 0.0, "Vzz_axis": "along c", "isotope": "67Zn", "quadrupole_coupling_size_MHz": 0.609, "highest_NQR_line_MHz": 0.183}, "P": {"Vzz_1e21_V_per_m2": -0.79, "asymmetry": 0.0}}}, "ground_state": {"method": "r²SCAN", "program": "dft", "energy_above_hull_meV_per_atom": 0, "magnetic_order": "none"}, "notes_on_the_results": {"notes": ["The remaining notes are on the crystal's structure and ground state.", "In r²SCAN, a gap as narrow as this crystal's is often half the real one, or less."]}, "run_times": {"this_property": ["r²SCAN single point with electric field gradients (5 atoms, 400 k-points): 14 s on 4 vCPUs (Intel Xeon)."]}}